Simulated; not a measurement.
{"formula": "Cs2CdZnSb2", "space_group": "Ibam", "property": "Bader charges", "method": {"name": "r²SCAN+rVV10, with Bader's analysis of the density", "program": "our DFT code", "known_error": "In our tests on over 100 crystals, our DFT code's and VASP's mean charges of an element differed by 0.01 e in the median, and by about 0.3 e at most, in perchlorates, where our DFT code's match a calculation with all the electrons."}, "notes": ["A Bader charge is not an oxidation state: in a salt it's usually smaller, and in an alloy it also counts how the atoms share the space.", "Our own script averages the atoms' charges, and gives any maximum of the density on a bond between two like atoms of a non-metal or metalloid to those atoms.", "Electrons between the atoms, as in an electride, count as an atom's unless the density has a maximum there.", "The values leave out spin–orbit coupling."], "caution": "The crystal's structure or ground state is in some doubt; see the notes after the results.", "values": {"mean_charges_e": {"Cs": 0.68, "Cd": 0.29, "Zn": 0.34, "Sb": -0.99}, "mean_basin_volumes_Å3": {"Cs": 39.8, "Cd": 23.2, "Zn": 18.2, "Sb": 41.8}}, "structure": {"cell": {"a": 6.823, "b": 17.633, "c": 6.802}, "sites": [["Cs", "8j", 0.2404, 0.1753, 0], ["Cd", "4a", 0, 0, 0.25], ["Zn", "4b", 0.5, 0, 0.25], ["Sb", "8j", 0.231, 0.4107, 0]], "relaxed_in": "r²SCAN+rVV10", "starting_structure": "a calculated one from the Alexandria database"}, "ground_state": {"method": "r²SCAN+rVV10", "program": "our DFT code", "energy_above_hull_meV_per_atom": 27, "magnetic_order": "none"}, "notes_on_the_results": {"notes": ["The remaining notes are on the crystal's structure and ground state.", "The ground state's bands, in r²SCAN+rVV10, touch or overlap only slightly, and that functional can close a real gap.", "Spin–orbit coupling takes the ground state's density of states at the Fermi level from 0.12 to 0.08 per eV per atom."]}, "run_times": {"this_property": ["Our DFT code, r²SCAN+rVV10 single point with Bader charges (12 atoms, 200 k-points): 18 s on 16 vCPUs (AMD EPYC)."]}}